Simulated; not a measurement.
{"material": "amorphous Al₂Si₂O₇ on monolayer MoSe₂", "family": "amorphous insulators on monolayer channels", "design": {"channel": "MoSe2", "host": "Si", "guest": "Al", "share": 0.5, "nitrogen": 0}, "what": "band alignment of amorphous Al₂Si₂O₇ and monolayer MoSe₂, as the mean of 16 stacks", "method": "A stack is periodic, with one perfect trigonal prismatic sheet of 12 formula units between the two faces of a film of the insulator. The film was melted and quenched alone by the learned potential PET-MAD, with every mass set to 25 u, and four hydrogens on each face, which extra anions balance (two H₂O in an oxide). Restraints kept it within 21 Å, the anions apart, and each hydrogen on an anion near its face. That potential, with D3's dispersion, laid the sheet on the film and set the stack's height. Then r²SCAN+rVV10 relaxed its atoms for up to about eight steps at Γ, and r²SCAN at one other k-point lined up the sheet and the film's middle by the potentials at their atoms. The insulator's edges are medians over 6 cells of the glass alone, which PET-MAD quenched and r²SCAN relaxed. They are from PBE0 with 1/ε∞ of exact exchange, in one snapshot of PET-MAD's zero-point and 300 K vibrations. The sheet is cut from the 2H crystal, as r²SCAN+rVV10 relaxes that. Its edges are the free sheet's in HSE06, each moved as spin–orbit coupling moves r²SCAN's. The code is our DFT code, but for the crystal, the spin–orbit shifts and the glass's ε∞, which are VASP's. The optical permittivity is from r²SCAN in VASP.", "check_against_measurements": {"summary": "This method failed its check, against 20 barriers for holes by photoemission on MoS₂ and WS₂ of one or more layers. A change of insulator was 1.31 eV off (root mean square), where 0.5 was allowed and predicting no change gives 1.28. The values were 1.0 eV off, and the worst, one each of TiO₂ and ZnO, 2.5 eV. Three changes of channel on silica were 0.95 eV off, against 0.57. Six conduction edges by internal photoemission were from 0.4 eV too low to 1.4 eV too high. These figures are from before hydrogen was tethered to the anions in the melt. The channel's gap, which the barrier for electrons subtracts, is unchecked, as are the density, the permittivity and the bonds.", "properties": {}}, "caveats": ["The barriers rest on the dipoles of the film's faces, which the potential and the assumed amount of hydrogen set, and the standard errors leave that out. The potential feels no long-range field, and nothing keeps a film unpolarised. So a stack's barriers are for the film's middle, between faces whose own can differ by 2 eV. An insulator that is grown on a sheet may meet it quite differently, and its screening of the sheet's gap isn't included.", "A stack has a gap if r²SCAN gives it over 0.3 eV at its one k-point. The others are averaged in, and the mean is unsound if they are the majority.", "By our own rule, a cell is partly crystallised if its cations' strongest Bragg peak is over half a perfect crystal's. Glassy ones have 0.15 to 0.4 of it, and some lie between.", "The hybrid's gaps of these glasses can miss those of real films by about 2 eV either way. Silica's is 9.9 eV against a measured 8.9 (Afanas'ev and Stesmans, 2000).", "The quick quench leaves defects in some films, such as molecules of water, or silicon with under four anions."], "percent_of_stacks_with_a_gap": 100.0, "channel_gap_ev": 1.799, "values": {"electron_barrier_ev": 2.171, "hole_barrier_ev": 4.585, "insulator_gap_ev": 8.554, "density_g_cm3": 2.375, "optical_permittivity": 2.264}, "standard_errors_of_sampling": {"electron_barrier_ev": 0.193, "hole_barrier_ev": 0.196, "insulator_gap_ev": 0.087, "density_g_cm3": 0.045, "optical_permittivity": 0.028}, "standard_deviation_between_stacks_ev": 0.754, "with_the_glass_edges_from": {"r2scan": {"electron_barrier_ev": 1.066, "hole_barrier_ev": 2.114}, "hse06": {"electron_barrier_ev": 1.303, "hole_barrier_ev": 2.983}, "dielectric_dependent_pbe0_at_rest": {"electron_barrier_ev": 2.293, "hole_barrier_ev": 4.686}}, "partly_crystallised_but_counted_with_the_rest": {"stacks": "0 of 16", "cells_of_the_glass": "0 of 6"}, "estimate_for_four_sheets": {"how": "No such stack was calculated. Four free sheets' edges are placed by the potentials at their outermost sheet's atoms, in the monolayer's line-up. They are from a 6×6 k-mesh, which can widen the gap by about 0.1 eV.", "electron_barrier_ev": 2.21, "hole_barrier_ev": 4.806, "channel_gap_ev": 1.539}, "definitions": "The barrier for holes is the channel's valence edge less the insulator's, and that for electrons is the insulator's conduction edge less the channel's. By our own rule, the glass's valence edge passes over one filled level for every 20 anions, which in oxides usually puts it 0.2 to 0.7 eV under the highest, and with nitrogen can put it further. Its conduction edge passes over up to as many empty levels that are spread over fewer than ten atoms.", "run_times": ["r²SCAN and HSE06 on the channel in our DFT code, 2 runs (3 to 12 atoms): 10 to 58 s each on 16 vCPUs (AMD EPYC).", "melt, quench and vibrations of the glass with PET-MAD, 6 runs (121 atoms): 1,973 to 2,787 s each on 4 vCPUs (AMD EPYC).", "r²SCAN relaxation of the glass in our DFT code, 6 runs (121 atoms): 88 to 274 s each on 16 vCPUs (AMD EPYC).", "levels of the glass in our DFT code, once with HSE06 and twice with dielectric-dependent PBE0, 6 runs (121 atoms): 221 to 248 s each on 16 vCPUs (AMD EPYC).", "melt and quench of the film with PET-MAD, 16 runs (155 atoms): 986 to 2,612 s each on 4 vCPUs (AMD EPYC, Intel Xeon).", "relaxation of the sheet on the film with PET-MAD and D3, 16 runs (191 atoms): 326 to 920 s each on 4 vCPUs (AMD EPYC, Intel Xeon).", "r²SCAN+rVV10 relaxation of the stack in our DFT code, 16 runs (191 atoms): 73 to 183 s each on 16 vCPUs (AMD EPYC, Intel Xeon)."]}